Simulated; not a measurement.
{"formula": "ZnGaON", "space_group": "Pmc2_1", "property": "electronic permittivity and Born charges", "method": {"name": "HSE06 perturbation theory, with the ions held, on the structure from r²SCAN", "program": "dft", "known_error": "In our tests of HSE06 on 19 crystals without moments, the electronic permittivity was typically 2% from the measured one, and at worst 35% too low."}, "notes": ["The indices and the reflectance, at normal incidence, hold well below the gap and above the vibrations, and the polarisability is by Clausius and Mossotti's relation. A single permittivity is a mean over directions, and the single index and the reflectance follow from the mean electronic permittivity. The principal indices are listed lowest first, and the birefringence is their spread.", "Tensors have x along a and y in the plane of a and b, and a Born tensor is that of the atom at its site's listed position, with a row for each direction of the field.", "The structure's stability wasn't tested in HSE06.", "The remaining notes are on the crystal's structure and ground state.", "The gap of an oxide of Zn, Cd, In or tetravalent Sn in r²SCAN is often half the real one."], "caution": "Some of these results are doubtful; see the notes after them.", "values": {"electronic_permittivity": 4.51, "refractive_index": 2.12, "principal_refractive_indices": [2.11, 2.112, 2.149], "birefringence": 0.038, "reflectance_below_the_gap": 0.129, "electronic_polarisability_Å3_per_formula_unit": 6.02, "electronic_permittivity_tensor": [[4.45, 0, 0], [0, 4.46, 0], [0, 0, 4.62]], "born_charges_e": [{"site": "Zn", "mean": 2.05, "tensor": [[1.93, 0, 0], [0, 2.22, 0], [0, 0.11, 2.0]]}, {"site": "Ga", "mean": 2.71, "tensor": [[2.81, 0, 0], [0, 2.44, 0.05], [0, 0.15, 2.89]]}, {"site": "O", "mean": -2.43, "tensor": [[-2.5, 0, 0], [0, -2.46, 0.05], [0, 0.12, -2.33]]}, {"site": "N", "mean": -2.33, "tensor": [[-2.24, 0, 0], [0, -2.19, 0.07], [0, 0.07, -2.56]]}]}, "structure": {"cell": {"a": 3.227, "b": 5.541, "c": 5.229}, "sites": [["Zn", "2a", 0, 0.175, 0], ["Ga", "2b", 0.5, 0.3482, 0.4839], ["O", "2a", 0, 0.1805, 0.6009], ["N", "2b", 0.5, 0.3368, 0.1234]], "relaxed_in": "r²SCAN", "starting_structure": "a calculated one from the Materials Project"}, "ground_state": {"method": "r²SCAN", "program": "dft", "energy_above_hull_meV_per_atom": 76, "magnetic_order": "none"}, "notes_on_the_results": {"notes": ["Where the gap without exact exchange is narrow or closed, as it is here, HSE06's electronic permittivity can be far off.", "The remaining notes are on the crystal's structure and ground state.", "The crystal lies 76 meV per atom above another structure of this formula, one from our own calculations in space group P3m1."]}, "run_times": {"this_property": ["HSE06 single point (8 atoms, 90 k-points): 33 s on 16 vCPUs (Intel Xeon).", "HSE06 DFPT permittivity and Born charges with their ground state (8 atoms, 90 k-points, 360-point k-mesh for the field's response in a reduced basis, 1,600-point k-mesh for the sum of the electric susceptibility, 36-point k-mesh for the exact exchange in that response): 22 min on 16 vCPUs (Intel Xeon).", "Together these used 6.0 vCPU-hours."]}}